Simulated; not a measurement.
{"formula": "LaSnS", "space_group": "P4/nmm", "property": "electric field gradients and quadrupole couplings", "method": {"name": "r²SCAN+rVV10", "program": "dft", "known_error": "In our tests on 74 crystals, 83 quadrupole couplings of various elements lay typically 10% from the measured ones, and within 25% four times in five, though small ones can be far off."}, "notes": ["The gradients are for atoms at rest. Vzz is the tensor's principal value of largest size. A coupling is the size of eQVzz/h, for the isotope's tabulated quadrupole moment Q (Stone, IAEA, INDC(NDS)-0833, 2021).", "Spin–orbit coupling is left out, which can move the gradients at and beside Sn. In our tests it moved some heavy elements' by next to nothing, and Bi's in Bi₂Se₃ by over half."], "caution": "Some of these results are doubtful; see the notes after them.", "values": {"sites": {"La": {"Vzz_1e21_V_per_m2": 0.46, "asymmetry": 0.0, "Vzz_axis": "along c (towards a neighbouring S)", "isotope": "139La", "quadrupole_coupling_size_MHz": 2.31, "highest_NQR_line_MHz": 0.494}, "Sn": {"Vzz_1e21_V_per_m2": -20.2, "asymmetry": 0.0}, "S": {"Vzz_1e21_V_per_m2": -2.48, "asymmetry": 0.0, "isotope": "33S", "quadrupole_coupling_size_MHz": 4.16, "highest_NQR_line_MHz": 2.08}}}, "structure": {"origin_choice": 2, "cell": {"a": 4.117, "c": 9.374}, "sites": [["La", "2c", 0.25, 0.25, 0.313], ["Sn", "2a", 0.75, 0.25, 0], ["S", "2c", 0.25, 0.25, 0.6254]], "relaxed_in": "r²SCAN+rVV10", "starting_structure": "a calculated one from the Alexandria database"}, "ground_state": {"method": "r²SCAN+rVV10", "program": "dft", "energy_above_hull_meV_per_atom": 18, "magnetic_order": "none"}, "notes_on_the_results": {"notes": ["At La, a coarser mesh of k-points changes the gradient by 20%.", "At Sn and S, a coarser mesh of k-points may change the gradient by up to a quarter, or by 0.04 × 10²¹ V/m² where it is small."]}, "run_times": {"this_property": ["r²SCAN+rVV10 single point with electric field gradients (6 atoms, 2,352 k-points): 10 s on 16 vCPUs (AMD EPYC).", "r²SCAN+rVV10 single point with electric field gradients (6 atoms, 1,152 k-points): 25 s on 4 vCPUs (AMD EPYC).", "Together these used 4.3 vCPU-minutes."]}}